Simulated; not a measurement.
{"formula": "Na2Co(CO3)(SO4)", "space_group": "P2_1", "property": "electric field gradients and quadrupole couplings", "method": {"name": "r²SCAN+U (U = 2.3 eV on Co)", "program": "dft", "known_error": "In our tests on 74 crystals, none a known magnet or with a U, 83 quadrupole couplings lay typically 10% from the measured ones, but small ones can be far off, and in four salts with nearly degenerate d orbitals Fe's Mössbauer splittings were mostly 1.6 to 3 times too large."}, "notes": ["The gradients are for atoms at rest. Vzz is the tensor's principal value of largest size. A coupling is the size of eQVzz/h, for the isotope's tabulated quadrupole moment Q (Stone, IAEA, INDC(NDS)-0833, 2021). A site's number counts its element's sites in the structure's order.", "The gradients are those of the magnetic state, whose order, uneven filling of the orbitals or slight distortion can give a site a gradient or an asymmetry that the structure's symmetry forbids. Where it makes a site's atoms differ, the largest is given. An NQR line leaves out the hyperfine field of that order, which would split it.", "The remaining notes are on the crystal's structure and ground state.", "In our tests on oxides, the gap in r²SCAN with a U missed measured ones by 0.5 eV on average, and was about as often too wide as too narrow.", "r²SCAN+U can choose the wrong magnetic order, or give one to a crystal that really has none.", "With a U, an order of the d orbitals can distort a crystal far more than it really does."], "caution": "Some of these results are doubtful; see the notes after them.", "values": {"sites": {"Na1": {"Vzz_1e21_V_per_m2": 1.14, "asymmetry": 0.67, "Vzz_axis": "at 78° to its shortest bond (to O)", "isotope": "23Na", "quadrupole_coupling_size_MHz": 2.86, "highest_NQR_line_MHz": 1.53}, "Na2": {"Vzz_1e21_V_per_m2": -0.99, "asymmetry": 0.98, "isotope": "23Na", "quadrupole_coupling_size_MHz": 2.5, "highest_NQR_line_MHz": 1.43}, "Co": {"Vzz_1e21_V_per_m2": 9.54, "asymmetry": 0.46, "isotope": "59Co", "quadrupole_coupling_size_MHz": 96.9, "highest_NQR_line_MHz": 20.3}, "C": {"Vzz_1e21_V_per_m2": 3.04, "asymmetry": 0.3}, "S": {"Vzz_1e21_V_per_m2": -1.09, "asymmetry": 0.15, "isotope": "33S", "quadrupole_coupling_size_MHz": 1.82, "highest_NQR_line_MHz": 0.915}, "O1": {"Vzz_1e21_V_per_m2": 11.4, "asymmetry": 0.52, "isotope": "17O", "quadrupole_coupling_size_MHz": 7.08, "highest_NQR_line_MHz": 2.03}, "O2": {"Vzz_1e21_V_per_m2": 13.7, "asymmetry": 0.17, "isotope": "17O", "quadrupole_coupling_size_MHz": 8.49, "highest_NQR_line_MHz": 2.53}, "O3": {"Vzz_1e21_V_per_m2": 14.0, "asymmetry": 0.15, "isotope": "17O", "quadrupole_coupling_size_MHz": 8.64, "highest_NQR_line_MHz": 2.58}, "O4": {"Vzz_1e21_V_per_m2": 14.0, "asymmetry": 0.14, "isotope": "17O", "quadrupole_coupling_size_MHz": 8.66, "highest_NQR_line_MHz": 2.59}, "O5": {"Vzz_1e21_V_per_m2": -12.8, "asymmetry": 0.82, "isotope": "17O", "quadrupole_coupling_size_MHz": 7.91, "highest_NQR_line_MHz": 2.16}, "O6": {"Vzz_1e21_V_per_m2": 14.2, "asymmetry": 0.22, "isotope": "17O", "quadrupole_coupling_size_MHz": 8.77, "highest_NQR_line_MHz": 2.61}, "O7": {"Vzz_1e21_V_per_m2": 11.6, "asymmetry": 0.41, "isotope": "17O", "quadrupole_coupling_size_MHz": 7.18, "highest_NQR_line_MHz": 2.09}}}, "structure": {"cell": {"a": 5.179, "b": 6.661, "c": 8.915, "beta": 91.38}, "sites": [["Na", "2a", 0.2263, 0, 0.2878], ["Na", "2a", 0.2334, 0.5046, 0.2857], ["Co", "2a", 0.2237, 0.2465, 0.8566], ["C", "2a", 0.2808, 0.2522, 0.5824], ["S", "2a", 0.2795, 0.75, 0.9204], ["O", "2a", 0.0534, 0.245, 0.6402], ["O", "2a", 0.1674, 0.7512, 0.0724], ["O", "2a", 0.1934, 0.57, 0.8374], ["O", "2a", 0.1937, 0.9293, 0.8357], ["O", "2a", 0.3185, 0.2535, 0.4442], ["O", "2a", 0.4321, 0.2498, 0.0632], ["O", "2a", 0.4702, 0.2579, 0.6822]], "relaxed_in": "r²SCAN+U (U = 2.3 eV on Co)", "starting_structure": "a calculated one from the Materials Project"}, "ground_state": {"method": "r²SCAN+U", "program": "dft", "energy_above_hull_meV_per_atom": 57, "magnetic_order": "antiferromagnetic"}, "notes_on_the_results": {"notes": ["Where the asymmetry is near 1, Vzz's sign and axis say little.", "The remaining notes are on the crystal's structure and ground state.", "The crystal's relaxation began in space group P2_1/m with 24 atoms in the primitive cell, and didn't keep that symmetry.", "The electrons with a U may settle in several states, and this is the lowest that a search found in this cell."]}, "run_times": {"this_property": ["r²SCAN+U single point with electric field gradients (48 atoms, 60 k-points, spin-polarised): 5.5 min on 16 vCPUs (Intel Xeon)."]}}